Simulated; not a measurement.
{"formula": "Hg2SBrCl", "space_group": "C2/m", "property": "electric field gradients and quadrupole couplings", "method": {"name": "r²SCAN+rVV10", "program": "dft", "known_error": "These runs use's own PAW data, which differ from the ground state's."}, "notes": ["The gradients are for atoms at rest. Vzz is the tensor's principal value of largest size. A coupling is the size of eQVzz/h, for the isotope's tabulated quadrupole moment Q (Stone, IAEA, INDC(NDS)-0833, 2021). A site's number counts its element's sites in the structure's order.", "Spin–orbit coupling is left out, which can move the gradients at and beside Hg. In our tests it moved some heavy elements' by next to nothing, and Bi's in Bi₂Se₃ by over half.", "The remaining notes are on the crystal's structure and ground state.", "The gap in r²SCAN+rVV10 is typically 20 to 30% too narrow, by our tests."], "values": {"sites": {"Hg1": {"Vzz_1e21_V_per_m2": 49.4, "asymmetry": 0.49, "Vzz_axis": "along a", "isotope": "201Hg", "quadrupole_coupling_size_MHz": 462, "highest_NQR_line_MHz": 240}, "Hg2": {"Vzz_1e21_V_per_m2": -56.8, "asymmetry": 0.16, "Vzz_axis": "along its bonds to Br and S", "isotope": "201Hg", "quadrupole_coupling_size_MHz": 532, "highest_NQR_line_MHz": 267}, "S": {"Vzz_1e21_V_per_m2": -11.2, "asymmetry": 0.08, "isotope": "33S", "quadrupole_coupling_size_MHz": 18.9, "highest_NQR_line_MHz": 9.44}, "Br": {"Vzz_1e21_V_per_m2": 42.1, "asymmetry": 0.13, "isotope": "79Br", "quadrupole_coupling_size_MHz": 314, "highest_NQR_line_MHz": 157}, "Cl": {"Vzz_1e21_V_per_m2": 12.2, "asymmetry": 0.27, "isotope": "35Cl", "quadrupole_coupling_size_MHz": 24.1, "highest_NQR_line_MHz": 12.2}}}, "structure": {"cell": {"a": 12.994, "b": 4.283, "c": 10.886, "beta": 111.67}, "sites": [["Hg", "4i", 0.0719, 0, 0.3776], ["Hg", "4i", 0.3481, 0, 0.1676], ["S", "4i", 0.456, 0, 0.7412], ["Br", "4i", 0.1445, 0, 0.0538], ["Cl", "4i", 0.1677, 0, 0.6264]], "relaxed_in": "r²SCAN+rVV10", "starting_structure": "a calculated one from the Alexandria database"}, "ground_state": {"method": "r²SCAN+rVV10", "program": "dft", "energy_above_hull_meV_per_atom": 65, "magnetic_order": "none"}, "notes_on_the_results": {"notes": ["We haven't compared a gradient at Hg1 and Hg2 with measurement, so the known error doesn't cover it."]}, "run_times": {"this_property": ["r²SCAN+rVV10 single point with electric field gradients (10 atoms, 144 k-points): 16 s on 4 vCPUs (Intel Xeon)."]}}